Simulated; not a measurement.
{"formula": "Ti2VTe4", "space_group": "C2/m", "property": "magnetic moments under pressure", "method": {"name": "r²SCAN+rVV10, from cells of slightly less and more volume with the shape and atoms relaxed, at 0 K", "program": "dft", "known_error": "In our tests of r²SCAN on three strongly magnetic metals, the net moment's fall with pressure was within 12% of the measured one in two of them, but three times too small in YFe₂, and in 29 crystals whose d ln m/d ln V was 1 or more, another meta-GGA found no magnetic order in half, and typically differed by a factor of two in the rest."}, "notes": ["The values leave out spin–orbit coupling.", "The remaining notes are on the crystal's structure and ground state.", "r²SCAN+rVV10 can give a metal moments that are too large, or that the real one lacks, and can choose the wrong order."], "caution": "The crystal's structure or ground state is in some doubt; see the notes after the results.", "structure": {"cell": {"a": 14.408, "b": 3.896, "c": 6.887, "beta": 117.52}, "sites": [["Ti", "4i", 0.2519, 0, 0.295], ["V", "2a", 0, 0, 0], ["Te", "4i", 0.1095, 0, 0.4518], ["Te", "4i", 0.3654, 0, 0.0297]], "relaxed_in": "r²SCAN+rVV10", "starting_structure": "a calculated one from the Materials Project"}, "values": {"log_moment_slope_with_log_volume": 0.9, "hydrostatic_bulk_modulus_GPa": 56.7}, "ground_state": {"method": "r²SCAN+rVV10", "program": "dft", "energy_above_hull_meV_per_atom": 0, "magnetic_order": "ferrimagnetic"}, "notes_on_the_results": {"notes": ["With 2% less and more volume (steps of 0.02 in ln V), and the shape and atoms relaxed, in the same magnetic order, the pressure changes by +1.19 and −1.08 GPa, which is a bulk modulus of 56.7 GPa. Each 1% of volume changes a by 0.38%, b by 0.31% and c by 0.31%, and the angles too.", "The integral of the spin density's size, which is 0.70 μB per atom, changes by −1.83% when squeezed and by +1.76% when stretched, so d ln m/d ln V is 0.90. The net moment doesn't change.", "The remaining notes are on the crystal's structure and ground state.", "Learned potentials relaxed some other structures of this formula and put them higher, and DFT didn't calculate them, so one may still be lower."]}, "run_times": {"this_property": ["r²SCAN+rVV10 relaxation in a fixed cell, 7 runs (7 atoms, 512 k-points, spin-polarised): from 28 s (3 steps) to 47 s (4 steps) on 16 vCPUs (AMD EPYC), summing to 4.6 min."]}}